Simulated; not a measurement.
{"series": "infrared bands: on several surfaces: SiMe₃(OEt) binds at X–H and loses Me as CH₄", "what_changes": "the surface", "about": "These values are gathered from the members' own records, and the series may have further members that aren't given here. A pair of members is compared in the methods that have both. The methods disagree on it if two put it in opposite orders, each by more than any stated margin, and it's otherwise too close to tell if one is within that margin. Signs are counted likewise. A percentage is null where the mean size is within the margin. Agreement between methods doesn't show that they're right.", "quantities": [{"quantity": "the harmonic wavenumber of the mean C–H stretch of CH₃ on M, after the step, in cm⁻¹", "methods_and_checks": ["Plane-wave PAW DFT on slabs in VASP 6.6.1, with each method's force constants at its own minimum, for the atoms around the named group alone. In the quantity's name, M stands for an added group's central atom, A for one of the face's own atoms other than C, N, O or a chalcogen, and Hal for a halogen. A mean is over r²SCAN+rVV10's modes of that motion, by our code's assignment, whatever their phase or intensity, so neither it nor a highest mode need be where a member's band peaks. The other methods' modes are matched to those. Anharmonicity, which these values lack, lowers a stretch of H by about 4%, or more if it's hydrogen-bonded. Against 27 measured bands of groups on oxides and nitrides, mostly as powders or films, r²SCAN+rVV10's wavenumbers (with anharmonicity for stretches of H, and otherwise harmonic) are a median 1.5% off, or 27 cm⁻¹, with 11 too high. 25 are within 6%, and the worst is 9% off. Of 24 differences of 20 cm⁻¹ or more between like bands, 19 have the right sign, and their median error is 60%. 2 more measured bands couldn't be matched with a calculated one. 1 hadn't finished, and couldn't turn the verdict. That missed our marks, which were a median of 2.5%, nine in ten within 6%, four signs in five, and differences to 50%."], "members": [{"member": "amorphous SiO₂ with 4.1 OH per nm²", "note": "Here it's the mean C–H stretch of CH₃ on Si.", "r²SCAN+rVV10": 3085.0, "rev-vdW-DF2": 2998.0, "PBEsol": 3020.0}, {"member": "α-cristobalite SiO₂(101) with 4.9 single silanols per nm²", "note": "Here it's the mean C–H stretch of CH₃ on Si.", "r²SCAN+rVV10": 3072.0, "rev-vdW-DF2": 2992.0, "PBEsol": 3012.0}], "agreement": {"margin": 10.0, "all methods": {"on_each_member's_sign": {"agree": 2, "disagree": 0}, "on_each_pair's_order": {"agree": 0, "disagree": 0, "too_close_to_tell": 1}}, "rev-vdW-DF2 against r²SCAN+rVV10": {"on_each_member's_sign": {"agree": 2, "disagree": 0}, "on_each_pair's_order": {"agree": 0, "disagree": 0, "too_close_to_tell": 1}, "mean_difference": -83.5, "mean_absolute_difference_as_percent_of_the_mean_size": 2.7, "mean_absolute_difference_in_changes_between_members_as_percent_of_their_mean_size": 53.8}, "PBEsol against r²SCAN+rVV10": {"on_each_member's_sign": {"agree": 2, "disagree": 0}, "on_each_pair's_order": {"agree": 0, "disagree": 0, "too_close_to_tell": 1}, "mean_difference": -62.5, "mean_absolute_difference_as_percent_of_the_mean_size": 2.0, "mean_absolute_difference_in_changes_between_members_as_percent_of_their_mean_size": 38.5}}}, {"quantity": "the harmonic wavenumber of the mean C–H stretch of CH₃ on C, after the step, in cm⁻¹", "methods_and_checks": ["Plane-wave PAW DFT on slabs in VASP 6.6.1, with each method's force constants at its own minimum, for the atoms around the named group alone. In the quantity's name, M stands for an added group's central atom, A for one of the face's own atoms other than C, N, O or a chalcogen, and Hal for a halogen. A mean is over r²SCAN+rVV10's modes of that motion, by our code's assignment, whatever their phase or intensity, so neither it nor a highest mode need be where a member's band peaks. The other methods' modes are matched to those. Anharmonicity, which these values lack, lowers a stretch of H by about 4%, or more if it's hydrogen-bonded. Against 27 measured bands of groups on oxides and nitrides, mostly as powders or films, r²SCAN+rVV10's wavenumbers (with anharmonicity for stretches of H, and otherwise harmonic) are a median 1.5% off, or 27 cm⁻¹, with 11 too high. 25 are within 6%, and the worst is 9% off. Of 24 differences of 20 cm⁻¹ or more between like bands, 19 have the right sign, and their median error is 60%. 2 more measured bands couldn't be matched with a calculated one. 1 hadn't finished, and couldn't turn the verdict. That missed our marks, which were a median of 2.5%, nine in ten within 6%, four signs in five, and differences to 50%."], "members": [{"member": "amorphous SiO₂ with 4.1 OH per nm²", "r²SCAN+rVV10": 3079.0, "rev-vdW-DF2": 2990.0, "PBEsol": 3004.0}, {"member": "α-cristobalite SiO₂(101) with 4.9 single silanols per nm²", "r²SCAN+rVV10": 3083.0, "rev-vdW-DF2": 3000.0, "PBEsol": 3015.0}], "agreement": {"margin": 10.0, "all methods": {"on_each_member's_sign": {"agree": 2, "disagree": 0}, "on_each_pair's_order": {"agree": 0, "disagree": 0, "too_close_to_tell": 1}}, "rev-vdW-DF2 against r²SCAN+rVV10": {"on_each_member's_sign": {"agree": 2, "disagree": 0}, "on_each_pair's_order": {"agree": 0, "disagree": 0, "too_close_to_tell": 1}, "mean_difference": -86.0, "mean_absolute_difference_as_percent_of_the_mean_size": 2.8, "mean_absolute_difference_in_changes_between_members_as_percent_of_their_mean_size": null}, "PBEsol against r²SCAN+rVV10": {"on_each_member's_sign": {"agree": 2, "disagree": 0}, "on_each_pair's_order": {"agree": 0, "disagree": 0, "too_close_to_tell": 1}, "mean_difference": -71.5, "mean_absolute_difference_as_percent_of_the_mean_size": 2.3, "mean_absolute_difference_in_changes_between_members_as_percent_of_their_mean_size": null}}}, {"quantity": "the harmonic wavenumber of the mean C–H stretch of CH₂ on C and O, after the step, in cm⁻¹", "methods_and_checks": ["Plane-wave PAW DFT on slabs in VASP 6.6.1, with each method's force constants at its own minimum, for the atoms around the named group alone. In the quantity's name, M stands for an added group's central atom, A for one of the face's own atoms other than C, N, O or a chalcogen, and Hal for a halogen. A mean is over r²SCAN+rVV10's modes of that motion, by our code's assignment, whatever their phase or intensity, so neither it nor a highest mode need be where a member's band peaks. The other methods' modes are matched to those. Anharmonicity, which these values lack, lowers a stretch of H by about 4%, or more if it's hydrogen-bonded. Against 27 measured bands of groups on oxides and nitrides, mostly as powders or films, r²SCAN+rVV10's wavenumbers (with anharmonicity for stretches of H, and otherwise harmonic) are a median 1.5% off, or 27 cm⁻¹, with 11 too high. 25 are within 6%, and the worst is 9% off. Of 24 differences of 20 cm⁻¹ or more between like bands, 19 have the right sign, and their median error is 60%. 2 more measured bands couldn't be matched with a calculated one. 1 hadn't finished, and couldn't turn the verdict. That missed our marks, which were a median of 2.5%, nine in ten within 6%, four signs in five, and differences to 50%."], "members": [{"member": "amorphous SiO₂ with 4.1 OH per nm²", "r²SCAN+rVV10": 3050.0, "rev-vdW-DF2": 2967.0, "PBEsol": 2978.0}, {"member": "α-cristobalite SiO₂(101) with 4.9 single silanols per nm²", "r²SCAN+rVV10": 3016.0, "rev-vdW-DF2": 2935.0, "PBEsol": 2944.0}], "agreement": {"margin": 10.0, "all methods": {"on_each_member's_sign": {"agree": 2, "disagree": 0}, "on_each_pair's_order": {"agree": 1, "disagree": 0}}, "rev-vdW-DF2 against r²SCAN+rVV10": {"on_each_member's_sign": {"agree": 2, "disagree": 0}, "on_each_pair's_order": {"agree": 1, "disagree": 0}, "mean_difference": -82.0, "mean_absolute_difference_as_percent_of_the_mean_size": 2.7, "mean_absolute_difference_in_changes_between_members_as_percent_of_their_mean_size": 5.9}, "PBEsol against r²SCAN+rVV10": {"on_each_member's_sign": {"agree": 2, "disagree": 0}, "on_each_pair's_order": {"agree": 1, "disagree": 0}, "mean_difference": -72.0, "mean_absolute_difference_as_percent_of_the_mean_size": 2.4, "mean_absolute_difference_in_changes_between_members_as_percent_of_their_mean_size": 0.0}}}, {"quantity": "the harmonic wavenumber of the mean scissor of CH₂ on C and O, after the step, in cm⁻¹", "methods_and_checks": ["Plane-wave PAW DFT on slabs in VASP 6.6.1, with each method's force constants at its own minimum, for the atoms around the named group alone. In the quantity's name, M stands for an added group's central atom, A for one of the face's own atoms other than C, N, O or a chalcogen, and Hal for a halogen. A mean is over r²SCAN+rVV10's modes of that motion, by our code's assignment, whatever their phase or intensity, so neither it nor a highest mode need be where a member's band peaks. The other methods' modes are matched to those. Anharmonicity, which these values lack, lowers a stretch of H by about 4%, or more if it's hydrogen-bonded. Against 27 measured bands of groups on oxides and nitrides, mostly as powders or films, r²SCAN+rVV10's wavenumbers (with anharmonicity for stretches of H, and otherwise harmonic) are a median 1.5% off, or 27 cm⁻¹, with 11 too high. 25 are within 6%, and the worst is 9% off. Of 24 differences of 20 cm⁻¹ or more between like bands, 19 have the right sign, and their median error is 60%. 2 more measured bands couldn't be matched with a calculated one. 1 hadn't finished, and couldn't turn the verdict. That missed our marks, which were a median of 2.5%, nine in ten within 6%, four signs in five, and differences to 50%."], "members": [{"member": "amorphous SiO₂ with 4.1 OH per nm²", "r²SCAN+rVV10": 1497.0, "rev-vdW-DF2": 1455.0, "PBEsol": 1436.0}, {"member": "α-cristobalite SiO₂(101) with 4.9 single silanols per nm²", "r²SCAN+rVV10": 1504.0, "rev-vdW-DF2": 1459.0, "PBEsol": 1439.0}], "agreement": {"margin": 10.0, "all methods": {"on_each_member's_sign": {"agree": 2, "disagree": 0}, "on_each_pair's_order": {"agree": 0, "disagree": 0, "too_close_to_tell": 1}}, "rev-vdW-DF2 against r²SCAN+rVV10": {"on_each_member's_sign": {"agree": 2, "disagree": 0}, "on_each_pair's_order": {"agree": 0, "disagree": 0, "too_close_to_tell": 1}, "mean_difference": -43.5, "mean_absolute_difference_as_percent_of_the_mean_size": 2.9, "mean_absolute_difference_in_changes_between_members_as_percent_of_their_mean_size": null}, "PBEsol against r²SCAN+rVV10": {"on_each_member's_sign": {"agree": 2, "disagree": 0}, "on_each_pair's_order": {"agree": 0, "disagree": 0, "too_close_to_tell": 1}, "mean_difference": -63.0, "mean_absolute_difference_as_percent_of_the_mean_size": 4.2, "mean_absolute_difference_in_changes_between_members_as_percent_of_their_mean_size": null}}}, {"quantity": "the harmonic wavenumber of the mean umbrella of CH₃ on M, after the step, in cm⁻¹", "methods_and_checks": ["Plane-wave PAW DFT on slabs in VASP 6.6.1, with each method's force constants at its own minimum, for the atoms around the named group alone. In the quantity's name, M stands for an added group's central atom, A for one of the face's own atoms other than C, N, O or a chalcogen, and Hal for a halogen. A mean is over r²SCAN+rVV10's modes of that motion, by our code's assignment, whatever their phase or intensity, so neither it nor a highest mode need be where a member's band peaks. The other methods' modes are matched to those. Anharmonicity, which these values lack, lowers a stretch of H by about 4%, or more if it's hydrogen-bonded. Against 27 measured bands of groups on oxides and nitrides, mostly as powders or films, r²SCAN+rVV10's wavenumbers (with anharmonicity for stretches of H, and otherwise harmonic) are a median 1.5% off, or 27 cm⁻¹, with 11 too high. 25 are within 6%, and the worst is 9% off. Of 24 differences of 20 cm⁻¹ or more between like bands, 19 have the right sign, and their median error is 60%. 2 more measured bands couldn't be matched with a calculated one. 1 hadn't finished, and couldn't turn the verdict. That missed our marks, which were a median of 2.5%, nine in ten within 6%, four signs in five, and differences to 50%."], "members": [{"member": "amorphous SiO₂ with 4.1 OH per nm²", "note": "Here it's the mean umbrella of CH₃ on Si.", "r²SCAN+rVV10": 1281.0, "rev-vdW-DF2": 1253.0, "PBEsol": 1227.0}, {"member": "α-cristobalite SiO₂(101) with 4.9 single silanols per nm²", "note": "Here it's the mean umbrella of CH₃ on Si.", "r²SCAN+rVV10": 1279.0, "rev-vdW-DF2": 1250.0, "PBEsol": 1222.0}], "agreement": {"margin": 10.0, "all methods": {"on_each_member's_sign": {"agree": 2, "disagree": 0}, "on_each_pair's_order": {"agree": 0, "disagree": 0, "too_close_to_tell": 1}}, "rev-vdW-DF2 against r²SCAN+rVV10": {"on_each_member's_sign": {"agree": 2, "disagree": 0}, "on_each_pair's_order": {"agree": 0, "disagree": 0, "too_close_to_tell": 1}, "mean_difference": -28.5, "mean_absolute_difference_as_percent_of_the_mean_size": 2.2, "mean_absolute_difference_in_changes_between_members_as_percent_of_their_mean_size": null}, "PBEsol against r²SCAN+rVV10": {"on_each_member's_sign": {"agree": 2, "disagree": 0}, "on_each_pair's_order": {"agree": 0, "disagree": 0, "too_close_to_tell": 1}, "mean_difference": -55.5, "mean_absolute_difference_as_percent_of_the_mean_size": 4.3, "mean_absolute_difference_in_changes_between_members_as_percent_of_their_mean_size": null}}}, {"quantity": "the harmonic wavenumber of the highest heavy-atom stretch of O on A and M, after the step, in cm⁻¹", "methods_and_checks": ["Plane-wave PAW DFT on slabs in VASP 6.6.1, with each method's force constants at its own minimum, for the atoms around the named group alone. In the quantity's name, M stands for an added group's central atom, A for one of the face's own atoms other than C, N, O or a chalcogen, and Hal for a halogen. A mean is over r²SCAN+rVV10's modes of that motion, by our code's assignment, whatever their phase or intensity, so neither it nor a highest mode need be where a member's band peaks. The other methods' modes are matched to those. Anharmonicity, which these values lack, lowers a stretch of H by about 4%, or more if it's hydrogen-bonded. Against 27 measured bands of groups on oxides and nitrides, mostly as powders or films, r²SCAN+rVV10's wavenumbers (with anharmonicity for stretches of H, and otherwise harmonic) are a median 1.5% off, or 27 cm⁻¹, with 11 too high. 25 are within 6%, and the worst is 9% off. Of 24 differences of 20 cm⁻¹ or more between like bands, 19 have the right sign, and their median error is 60%. 2 more measured bands couldn't be matched with a calculated one. 1 hadn't finished, and couldn't turn the verdict. That missed our marks, which were a median of 2.5%, nine in ten within 6%, four signs in five, and differences to 50%."], "members": [{"member": "amorphous SiO₂ with 4.1 OH per nm²", "note": "Here it's the highest heavy-atom stretch of O on two Si.", "r²SCAN+rVV10": 1120.0, "rev-vdW-DF2": 1090.0, "PBEsol": 1087.0}, {"member": "α-cristobalite SiO₂(101) with 4.9 single silanols per nm²", "note": "Here it's the highest heavy-atom stretch of O on two Si.", "r²SCAN+rVV10": 1192.0, "rev-vdW-DF2": 1153.0, "PBEsol": 1164.0}], "agreement": {"margin": 10.0, "all methods": {"on_each_member's_sign": {"agree": 2, "disagree": 0}, "on_each_pair's_order": {"agree": 1, "disagree": 0}}, "rev-vdW-DF2 against r²SCAN+rVV10": {"on_each_member's_sign": {"agree": 2, "disagree": 0}, "on_each_pair's_order": {"agree": 1, "disagree": 0}, "mean_difference": -34.5, "mean_absolute_difference_as_percent_of_the_mean_size": 3.0, "mean_absolute_difference_in_changes_between_members_as_percent_of_their_mean_size": 12.5}, "PBEsol against r²SCAN+rVV10": {"on_each_member's_sign": {"agree": 2, "disagree": 0}, "on_each_pair's_order": {"agree": 1, "disagree": 0}, "mean_difference": -30.5, "mean_absolute_difference_as_percent_of_the_mean_size": 2.6, "mean_absolute_difference_in_changes_between_members_as_percent_of_their_mean_size": 6.9}}}]}